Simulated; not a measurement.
{"formula": "TaPd3", "space_group": "I4/mmm", "property": "relaxed structure and ground state", "method": {"name": "PBEsol", "program": "VASP 6.6.1", "in_general": "The crystal is relaxed with density functional theory in VASP, a plane-wave PAW code, using PBEsol, a GGA functional, with spin. DFT starts from a learned potential's guess (PET-MAD or PET-OMat) where that lies near the starting structure, and from the starting structure too where the guess goes far. A few collinear magnetic orders are tried wherever a moment survives, and the relaxation keeps the starting symmetry unless such an order lowers it. All this is at 0 K, for perfectly ordered crystals, without zero-point energy, spin–orbit coupling, a Hubbard U or long-range dispersion forces. VASP gives the energies, forces and stresses, and our own optimiser moves the atoms and the cell, with the stress corrected for the finite cutoff."}, "values": {"volume_Å3_per_atom": 14.93, "density_g_per_cm3": 13.91, "formation_energy_eV_per_atom": -0.528, "band_gap_eV": 0.0, "magnetic_order": "none"}, "structure": {"cell": {"a": 3.876, "c": 7.952}, "sites": [["Ta", "2a", 0, 0, 0], ["Pd", "2b", 0, 0, 0.5], ["Pd", "4d", 0, 0.5, 0.25]], "relaxed_in": "PBEsol", "starting_structure": "a measured one from the Crystallography Open Database", "before_relaxation": {"space_group": "I4/mmm", "cell": {"a": 3.88, "c": 7.978}, "sites": [["Ta", "2a", 0, 0, 0], ["Pd", "2b", 0, 0, 0.5], ["Pd", "4d", 0, 0.5, 0.25]]}}, "measured": ["Measured at an unlisted temperature: a = 3.880 Å and c = 7.978 Å (Transactions of the Metallurgical Society of AIME 227, 1028, 1963; COD 1523443). The relaxed volume is 0.5% smaller."], "notes_on_the_results": {"notes": ["Relaxed TaPd₃: space group I4/mmm, 4 atoms in the primitive cell, 14.93 Å³ per atom, 13.91 g/cm³", "Neighbours: Ta has 12 Pd (4 at 2.74 and 8 at 2.78 Å) [cuboctahedron]. Pd1 has 4 Ta at 2.74 Å and 8 Pd at 2.78 Å [cuboctahedron]. Pd2 has 8 Pd (4 at 2.74 and 4 at 2.78 Å) and 4 Ta at 2.78 Å [cuboctahedron]. The shortest Ta–Ta distance is 3.88 Å.", "Formation energy: −0.528 eV per atom, from bcc Ta (space group Im-3m) and fcc Pd (space group Fm-3m, ferromagnetic in PBEsol, unlike the real metal).", "Magnetism: no moments. No lower state came from starting with parallel spins.", "Band gap (PBEsol): none, so it is a metal. The density of states at the Fermi level, averaged over about 0.1 eV, is 0.35 per eV per atom."]}, "run_times": {"this_calculation": ["VASP, PBEsol single point, 3 runs (4 atoms, light settings): from 13 s (400 k-points) to 20 s (400 k-points, spin-polarised) on 16 vCPUs, summing to 48 s.", "The learned potential PET-OMat, finite-difference Hessian to precondition DFT's relaxation, 2 runs (4 atoms): 10 to 12 s each on 4 vCPUs.", "VASP, PBEsol relaxation, 2 runs (4 atoms, 3 steps): 38 s (400 k-points) and 70 s (2,025 k-points) on 16 vCPUs (Intel Xeon).", "VASP, PBEsol single point with band energies (4 atoms, 800 k-points, bands at 199 k-points): 44 s on 16 vCPUs (AMD EPYC).", "Together these used 55 vCPU-minutes."]}}